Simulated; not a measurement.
{"formula": "RbPaF6", "space_group": "Cmme", "property": "Seebeck coefficient against doping and temperature", "of": {"carriers": "electrons"}, "method": {"name": "Boltzmann equation at a constant relaxation time, on r²SCAN's bands with spin–orbit coupling and without rVV10", "program": "The DFT code and BoltzTraP2 26.3.1", "known_error": "In our only tests with gaps over 1 eV in r²SCAN, on three oxides and TiCoSb, whose gaps reach 2.2 eV, it fell short of all 14 measured coefficients, typically by a third."}, "notes": ["BoltzTraP2 interpolated the bands from 68 k-points that symmetry leaves distinct, and misses further points near the edges by about 2 meV.", "Each mass is that of one parabolic band with as many electrons and the same conductivity or Seebeck coefficient.", "While one sign of carrier conducts, the coefficient depends on how the relaxation time changes with energy, and not on its length. The second set of values has scattering in proportion to the density of states, which in doped crystals missed measurements by more, nearly always falling short, and sometimes had the wrong sign.", "Doping only moves the Fermi level in the static crystal's bands, which is crude at 10²¹ per cm³. Phonon drag and polarons are left out, and whether the crystal can be so doped or so heated isn't calculated.", "The remaining notes are on the crystal's structure and ground state.", "Few compounds of Pa have been made, so a missing competing phase is likelier than usual.", "Where empty 5f levels set the gap, that in r²SCAN+rVV10 can be far narrower than a hybrid functional's, and we haven't tested it against measurement.", "With spin–orbit coupling a gap in r²SCAN+rVV10 is usually too narrow, so it needn't be nearer the real one than the gap without."], "caution": "Some of these results are doubtful; see the notes after them.", "structure": {"cell": {"a": 7.912, "b": 10.804, "c": 6.902}, "sites": [["Rb", "4g", 0, 0.25, 0.4826], ["Pa", "4e", 0.25, 0.25, 0], ["F", "8m", 0, 0.1406, 0.0379], ["F", "16o", 0.2239, 0.1341, 0.7552]], "relaxed_in": "r²SCAN+rVV10", "starting_structure": "a calculated one from the Materials Project"}, "values": {"net_doping_per_cm3": [1e+18, 1e+19, 1e+20, 1e+21], "seebeck_coefficient_microvolt_per_K": {"300 K": [-782, -583, -384, -180], "600 K": [-799, -600, -402, -196], "900 K": [-806, -607, -408, -204]}, "seebeck_coefficient_with_scattering_by_density_of_states_microvolt_per_K": {"300 K": [-812, -613, -414, -210], "600 K": [-815, -617, -418, -211], "900 K": [-814, -616, -417, -211]}, "seebeck_coefficient_by_axis_microvolt_per_K": {"a": {"300 K": [-782, -584, -385, -180], "600 K": [-798, -600, -401, -196], "900 K": [-805, -607, -408, -203]}, "b": {"300 K": [-819, -621, -423, -229], "600 K": [-900, -702, -503, -306], "900 K": [-985, -786, -588, -392]}, "c": {"300 K": [-738, -540, -342, -155], "600 K": [-829, -631, -433, -239], "900 K": [-838, -640, -441, -239]}}, "conductivity_over_relaxation_time_1e18_per_ohm_m_s": {"300 K": [0.0025, 0.025, 0.25, 2.4], "600 K": [0.002, 0.02, 0.2, 1.9], "900 K": [0.0016, 0.016, 0.16, 1.5]}, "conductivity_over_relaxation_time_by_axis_1e18_per_ohm_m_s": {"a": {"300 K": [0.0075, 0.075, 0.75, 7.2], "600 K": [0.006, 0.06, 0.59, 5.6], "900 K": [0.0046, 0.046, 0.46, 4.3]}, "b": {"300 K": [1.6e-06, 1.6e-05, 0.00016, 0.0016], "600 K": [2.1e-06, 2.1e-05, 0.00021, 0.0022], "900 K": [3.1e-06, 3.1e-05, 0.00031, 0.0033]}, "c": {"300 K": [0.00011, 0.0011, 0.011, 0.085], "600 K": [8.9e-05, 0.00089, 0.0088, 0.086], "900 K": [8.1e-05, 0.00081, 0.008, 0.079]}}, "fermi_level_above_the_conduction_band_bottom_eV": {"300 K": [-0.19, -0.14, -0.08, -0.01], "600 K": [-0.42, -0.3, -0.18, -0.05], "900 K": [-0.65, -0.47, -0.29, -0.1]}, "conductivity_mass_in_electron_masses": {"300 K": [11, 11, 11, 12], "600 K": [14, 14, 14, 15], "900 K": [18, 18, 18, 19]}, "seebeck_mass_in_electron_masses": {"300 K": [9.3, 9.3, 9.2, 8.1], "600 K": [5.3, 5.3, 5.3, 4.7], "900 K": [3.7, 3.7, 3.7, 3.3]}, "highest_power_factor_over_relaxation_time_1e10_W_per_m_K2_s": {"300 K": 7.9, "600 K": 7.4, "900 K": 6.1}, "doping_at_that_power_factor_per_cm3": {"300 K": 9e+20, "600 K": 1e+21, "900 K": 1e+21}, "seebeck_coefficient_at_that_power_factor_microvolt_per_K": {"300 K": -191, "600 K": -200, "900 K": -204}, "gap_of_these_bands_eV": 4.41}, "ground_state": {"method": "r²SCAN+rVV10", "program": "dft", "energy_above_hull_meV_per_atom": 123, "magnetic_order": "none"}, "notes_on_the_results": {"notes": ["The electrons are so heavy that they may hop rather than move in bands, which the calculation assumes.", "The bands have a gap of 4.41 eV, against a gap of 4.59 eV without spin–orbit coupling. r²SCAN puts empty f bands too low and filled ones too high, so these results would be unreliable if the narrow f bands of Pa lay near a band edge, which this calculation doesn't tell.", "Within 0.3 eV of their bottom, the conduction bands have minima at the zone-boundary point k = (0, 1, 0) (one valley). Here k is in the reciprocal axes of the conventional cell. Valleys with a barrier of under 15 meV between them count as one.", "The electrons are so heavy that their band is probably the f band of Pa, so these values are unreliable.", "The values without an axis are for grains of all orientations side by side. It can conduct under 5% as well along b and along c as it does at best, so the coefficient there is of little use.", "The highest power factor is sought among the dopings of 10¹⁷ to 10²¹ per cm³ that give the coefficient the carriers' own sign, and leave the Fermi level within 0.5 eV of the gap. At 900 K it is still rising at one of those limits.", "The remaining notes are on the crystal's structure and ground state.", "The crystal lies 123 meV per atom above another structure of this formula, one from our own calculations in space group Cmme too but with its atoms arranged differently."]}, "run_times": {"this_property": ["r²SCAN single point, 2 runs (16 atoms): 17 s (36 k-points) and 31 s (144 k-points) on 4 vCPUs (AMD EPYC).", "r²SCAN single point with band energies (16 atoms, 36 k-points, bands at 56 k-points): 11 s on 16 vCPUs (AMD EPYC).", "r²SCAN single point with band energies (16 atoms, 36 k-points, bands at 16 k-points): 14 s on 4 vCPUs (AMD EPYC).", "r²SCAN+SOC single point with band energies, 2 runs (16 atoms, 36 k-points): 13 s (bands at 32 k-points) and 20 s (bands at 68 k-points) on 16 vCPUs (AMD EPYC).", "BoltzTraP2, band interpolation and Boltzmann transport (16 atoms, 26 bands, 68 irreducible k-points): 5 s on 4 vCPUs (AMD EPYC).", "BoltzTraP2, band interpolation and search for valleys (16 atoms, 26 bands, 68 irreducible k-points): 2 s on 4 vCPUs (AMD EPYC).", "Together these used 16 vCPU-minutes."]}}